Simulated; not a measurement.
{"formula": "BaSrZr2O6", "space_group": "Cmmm", "property": "Bader charges", "method": {"name": "r²SCAN, with Bader's analysis of the density", "program": "our DFT code", "known_error": "In our tests on over 100 crystals, our DFT code's and VASP's mean charges of an element differed by 0.01 e in the median, and by about 0.3 e at most, in perchlorates, where our DFT code's match a calculation with all the electrons."}, "notes": ["A Bader charge is not an oxidation state: in a salt it's usually smaller, and in an alloy it also counts how the atoms share the space.", "Our own script averages the atoms' charges, and gives any maximum of the density on a bond between two like atoms of a non-metal or metalloid to those atoms.", "The remaining notes are on the crystal's structure and ground state.", "The gap in r²SCAN is typically 20 to 30% too narrow, by our tests."], "structure": {"cell": {"a": 8.279, "b": 8.332, "c": 4.196}, "sites": [["Ba", "2a", 0, 0, 0], ["Sr", "2b", 0.5, 0, 0], ["Zr", "4f", 0.25, 0.25, 0.5], ["O", "4e", 0.25, 0.25, 0], ["O", "4h", 0.2881, 0, 0.5], ["O", "4j", 0, 0.218, 0.5]], "relaxed_in": "r²SCAN", "starting_structure": "a calculated one from the Materials Project"}, "values": {"mean_charges_e": {"Ba": 1.57, "Sr": 1.65, "Zr": 2.65, "O": -1.42}, "mean_basin_volumes_Å3": {"Ba": 22.1, "Sr": 17.4, "Zr": 9.8, "O": 14.3}}, "ground_state": {"method": "r²SCAN", "program": "our DFT code", "energy_above_hull_meV_per_atom": 22, "magnetic_order": "none"}, "run_times": {"this_property": ["Our DFT code, r²SCAN single point with Bader charges (10 atoms, 250 k-points): 13 s on 4 vCPUs (AMD EPYC)."]}}